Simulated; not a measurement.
{"formula": "HfAuIn", "space_group": "F-43m", "property": "spin–orbit splittings at the band edges", "method": {"name": "r²SCAN with spin–orbit coupling", "program": "dft", "known_error": "In our tests on 11 semiconductors with no atom heavier than tellurium, r²SCAN's split-off energies were typically 5% under the measured ones (in Carrier and Wei, arXiv:cond-mat/0403409), while its gaps are usually too narrow, and its spin splittings have had only one test against measurement (Sakano et al., arXiv:1205.3005)."}, "notes": ["The bands, and so the gap, were made self-consistent with spin–orbit coupling, with no atom moved.", "Coordinates of k are in the reciprocal axes of the conventional cell.", "The remaining notes are on the crystal's structure and ground state.", "In an intermetallic compound, boride, carbide or silicide of a transition metal, the gap in r²SCAN can be too wide as well as too narrow."], "values": {"r²SCAN_gap_without_the_coupling_eV": 0.51, "r²SCAN_gap_with_the_coupling_eV": 0.42, "valence_top_at": "near k = (0.06, 0.06, 0.06)", "conduction_bottom_at": "X", "valence_split_off_energy_eV": 0.46, "valence_spin_splitting_meV": 43, "conduction_spin_splitting_meV": 0, "conduction_spin_splitting_coefficient_α_eV_Å": "under 0.05"}, "structure": {"cell": {"a": 6.43}, "sites": [["Hf", "4a", 0, 0, 0], ["Au", "4c", 0.25, 0.25, 0.25], ["In", "4b", 0.5, 0.5, 0.5]], "relaxed_in": "r²SCAN", "starting_structure": "a calculated one from the Alexandria database"}, "ground_state": {"method": "r²SCAN", "program": "dft", "energy_above_hull_meV_per_atom": 0, "magnetic_order": "none"}, "notes_on_the_results": {"notes": ["Without the coupling, the valence edge at Γ is a threefold level. With it, the edge there is fourfold, counting spins, and a twofold level lies 457 meV lower, which is the split-off energy.", "Without the coupling, the conduction edge isn't a threefold level that lies clear of the other bands, so it gets no split-off energy.", "Spins at the valence edge: the band's two branches lie 43 meV apart. The edge lies 0.094 Å⁻¹ from Γ, where time reversal makes them meet, and 11 meV higher than the band there. At Γ the level is fourfold, or nearly, so no one linear coefficient describes it. In the directions that were tried, a step of 0.004 Å⁻¹ parts the two levels nearest the gap as an α of up to 0.10 eV Å would, which doesn't count.", "Spins at the conduction edge: the band's two branches lie within 1 meV of each other. Near X they have no splitting that is linear in k, or one with a coefficient under 0.05 eV Å. The fit gives about 0.034, which is too small to be resolved here."]}, "run_times": {"this_property": ["r²SCAN+SOC single point with band energies (3 atoms, 6×6×6 k-mesh, with a search for the band edges over many further k-points): 17 s on 4 vCPUs (AMD EPYC)."]}}